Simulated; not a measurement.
{"formula": "CoMn2S4", "space_group": "Fd-3m", "property": "electric field gradients and quadrupole couplings", "method": {"name": "r²SCAN", "program": "dft", "known_error": "In our tests on 74 crystals, none a known magnet or with a U, 83 quadrupole couplings lay typically 10% from the measured ones, but small ones can be far off, and in four salts with nearly degenerate d orbitals Fe's Mössbauer splittings were mostly 1.6 to 3 times too large."}, "notes": ["The gradients are for atoms at rest. Vzz is the tensor's principal value of largest size. A coupling is the size of eQVzz/h, for the isotope's tabulated quadrupole moment Q (Stone, IAEA, INDC(NDS)-0833, 2021).", "The gradients are those of the magnetic state, whose order, uneven filling of the orbitals or slight distortion can give a site a gradient or an asymmetry that the structure's symmetry forbids. Where it makes a site's atoms differ, the largest is given. An NQR line leaves out the hyperfine field of that order, which would split it.", "The remaining notes are on the crystal's structure and ground state.", "Without a U, r²SCAN can turn an insulating sulfide or selenide with moments into a metal, as r²SCAN did GaV₄S₈ in our tests, though most such metals had no gap in HSE06 either.", "r²SCAN can give a metal moments that are too large, or that the real one lacks, and can choose the wrong order."], "caution": "Some of these results are doubtful; see the notes after them.", "values": {"sites": {"Co": {"Vzz_1e21_V_per_m2": 0.0}, "Mn": {"Vzz_1e21_V_per_m2": 0.19, "asymmetry": 0.0, "Vzz_axis": "along ⟨111⟩", "isotope": "55Mn", "quadrupole_coupling_size_MHz": 1.52, "highest_NQR_line_MHz": 0.455}, "S": {"Vzz_1e21_V_per_m2": 0.23, "asymmetry": 0.0, "isotope": "33S", "quadrupole_coupling_size_MHz": 0.394, "highest_NQR_line_MHz": 0.197}}}, "structure": {"origin_choice": 2, "cell": {"a": 9.902}, "sites": [["Co", "8a", 0.125, 0.125, 0.125], ["Mn", "16d", 0.5, 0.5, 0.5], ["S", "32e", 0.2545, 0.2545, 0.2545]], "relaxed_in": "r²SCAN", "starting_structure": "a calculated one, made by putting other elements into a structure from the Materials Project or the Crystallography Open Database and relaxing it with the learned potential PET-OMat"}, "ground_state": {"method": "r²SCAN", "program": "dft", "energy_above_hull_meV_per_atom": 4, "magnetic_order": "ferrimagnetic"}, "notes_on_the_results": {"notes": ["At Mn, a coarser mesh of k-points changes the gradient by 21%.", "Among the atoms of Mn, Vzz lies along 4 different directions.", "By Löwdin's projections, Mn's d orbitals hold 5.37 electrons, and dxy + dx²−y² − (dxz + dyz)/2 − dz² is −0.02, with z along the axis of Vzz. These counts move charge from anions to cations, so they compare only between sites with like neighbours, and to about 0.03 electron. A positive imbalance makes Vzz more positive, but uneven p orbitals, which aren't counted, often outweigh it.", "At S, a coarser mesh of k-points may change the gradient by up to a quarter, or by 0.04 × 10²¹ V/m² where it is small.", "The remaining notes are on the crystal's structure and ground state.", "Learned potentials relaxed some other structures of this formula and put them higher, and DFT didn't calculate them, so one may still be lower."]}, "run_times": {"this_property": ["r²SCAN single point with electric field gradients (14 atoms, 9×9×9 k-mesh, spin-polarised): 22 s on 16 vCPUs (AMD EPYC).", "r²SCAN single point with electric field gradients (14 atoms, 7×7×7 k-mesh, spin-polarised): 42 s on 4 vCPUs (AMD EPYC).", "r²SCAN single point (14 atoms, 7×7×7 k-mesh, spin-polarised): 50 s on 4 vCPUs (AMD EPYC).", "Together these used 12 vCPU-minutes."]}}